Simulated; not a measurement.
{"formula": "Er3Al5O12", "space_group": "Ia-3d", "property": "relaxed structure and ground state", "method": {"name": "BEEF-vdW", "program": "VASP 6.6.1", "in_general": "The crystal is relaxed with density functional theory in VASP, a plane-wave PAW code, using BEEF-vdW, a nonlocal van der Waals functional that was trained on molecules, solids and surfaces, with spin. DFT starts from a learned potential's guess (PET-MAD or PET-OMat) where that lies near the starting structure, and from the starting structure too where the guess goes far. A few collinear magnetic orders are tried wherever a moment survives, and the relaxation keeps the starting symmetry unless such an order lowers it. All this is at 0 K, for perfectly ordered crystals, without zero-point energy, spin–orbit coupling or a Hubbard U. VASP gives the energies, forces and stresses, and our own optimiser moves the atoms and the cell, with the stress corrected for the finite cutoff.", "caveats": ["Holding 4f in the core can leave false steps in formation energy against La and Lu, which keep it in the valence. We haven't measured them in BEEF-vdW. A frozen 4f shell overstates the lanthanides' contraction. In our r²SCAN tests against measured cells, insulators' volumes were typically 2% too large with Pr or Nd and 1 to 2% too small with Dy to Tm, against 0.5% too large with Y, La or Lu.", "Our PAW files hold the 4f electrons of Er in the core, as those of a trivalent ion, so its 4f moments and levels are left out unless a method treats that shell by name."]}, "notes": ["Er is calculated as trivalent, with its 4f electrons held in the core, so their moment and levels are left out.", "Holding 4f in the core can leave false steps in formation energy against La and Lu, which keep it in the valence. We haven't measured them in BEEF-vdW. A frozen 4f shell overstates the lanthanides' contraction. In our r²SCAN tests against measured cells, insulators' volumes were typically 2% too large with Pr or Nd and 1 to 2% too small with Dy to Tm, against 0.5% too large with Y, La or Lu."], "structure": {"cell": {"a": 12.078}, "sites": [["Er", "24c", 0.125, 0, 0.25], ["Al", "16a", 0, 0, 0], ["Al", "24d", 0.375, 0, 0.25], ["O", "96h", 0.03, 0.0511, 0.6494]], "relaxed_in": "BEEF-vdW", "starting_structure": "a measured one from the Crystallography Open Database", "before_relaxation": {"space_group": "Ia-3d", "cell": {"a": 11.983}, "sites": [["Er", "24c", 0.125, 0, 0.25], ["Al", "16a", 0, 0, 0], ["Al", "24d", 0.375, 0, 0.25], ["O", "96h", 0.0303, 0.051, 0.649]]}}, "values": {"volume_Å3_per_atom": 11.01, "density_g_per_cm3": 6.25, "formation_energy_eV_per_atom": -3.318, "band_gap_eV": 4.9, "least_direct_gap_eV": 4.9, "magnetic_order_without_4f_moments": "none"}, "measured": ["Measured at 295 K: a = 11.983 Å (Dobrzycki et al., Inorganic Chemistry, 2004; COD 4312132). The relaxed volume is 2.4% larger. In the measured cell, the relaxed fractional coordinates put every atom within 0.01 Å of its measured place."], "notes_on_the_results": {"notes": ["Relaxed Er₃Al₅O₁₂: space group Ia-3d, 80 atoms in the primitive cell, 11.01 Å³ per atom, 6.25 g/cm³", "Neighbours: Er has 8 O (4 at 2.32 and 4 at 2.45 Å). Al1 has 6 O at 1.94 Å [AlO₆ octahedron, angles 86 to 94°]. Al2 has 4 O at 1.78 Å [AlO₄ tetrahedron, angles 100 to 115°]. O has 2 Al at 1.78 and 1.94 Å (130° apart) and 2 Er at 2.32 and 2.45 Å. The shortest Er–Al distance is 3.02 Å, Al–Al 3.38 Å and Er–Er 3.70 Å.", "Formation energy: −3.318 eV per atom, from hcp Er (space group P6_3/mmc), fcc Al (space group Fm-3m) and O₂ molecules.", "Magnetism: no moments survive from a start with parallel spins. Er's 4f moment is left out, since its 4f electrons are held in the core.", "Band gap (BEEF-vdW): 4.90 eV, direct, at Γ."]}, "run_times": {"this_calculation": ["The learned potential PET-OMat, first guess at the structure, which DFT may not use (80 atoms): 11 s on 4 vCPUs (Intel Xeon).", "VASP, BEEF-vdW single point, 2 runs (80 atoms): 4.7 min (2×2×2 k-mesh, spin-polarised, light settings) and 4.8 min (3×3×3 k-mesh) on 32 vCPUs.", "The learned potential PET-OMat, finite-difference Hessian to precondition DFT's relaxation (80 atoms): 13 s on 4 vCPUs (AMD EPYC).", "VASP, BEEF-vdW relaxation (80 atoms, 2×2×2 k-mesh, 3 steps): 9.0 min on 32 vCPUs (AMD EPYC).", "VASP, BEEF-vdW single point with band energies (80 atoms, 3×3×3 k-mesh, bands at 10 k-points): 16 min on 32 vCPUs (Intel Xeon).", "Together these used 18 vCPU-hours."]}}